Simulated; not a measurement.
{"series": "Crystals in P6_3/mcm with 6 Pb, 4+6 Zr and 2 X in the primitive cell: Hall coefficients", "what_changes": "the element X, and at times its site or the structure's type", "about": "These values are gathered from the members' own records, and the series may have further members that aren't given here. A pair of members is compared in the methods that have both. The methods disagree on it if two put it in opposite orders, each by more than any stated margin, and it's otherwise too close to tell if one is within that margin. Signs are counted likewise. A percentage is null where the mean size is within the margin. Agreement between methods doesn't show that they're right.", "quantities": [{"quantity": "the mean weak-field Hall coefficient at 295 K, for equal mean free paths, in 1e-10 m³/C", "methods_and_checks": ["Plane-wave PAW DFT, on perfect crystals at zero pressure, some of which may really be disordered, or stable only at another pressure or temperature. The main method is r²SCAN. Every method takes the main one's 0 K lattice. The transport is semiclassical, and the scattering isn't calculated: all states are assumed to have equal paths. The mean is a third of the Hall tensor's trace, and is negative for electrons. Our Hall coefficients missed their lab check, which was fixed beforehand for equal paths. In 15 nonmagnetic compounds at room temperature, two of them silicides and none an aluminide, the main method's differed from the measured ones by a median 59%, with one sign wrong, and 5 of 14 elements' signs were wrong too. For equal times the compounds' differed by 57%, with no sign wrong. With the phonons' own scattering they differed by 39%, with no sign wrong, in the 14 that gave a value. Most of the measurements are of films or were read off figures, and three doubtful ones were left out. Other studies of three of our worst misses, which we looked for only afterwards, differ from those used by up to tenfold and lie nearer to ours, so these figures may overstate our errors up to twofold."], "members": [{"member": "Zr5AlPb3 (P6_3/mcm)", "note": "In HSE06 the program warned of a possible lower state, with a gap or unpaired spins, though true metals can get that warning too. None was searched for. In r²SCAN its bands' parts of the mean Hall coefficient for equal paths nearly cancel, so unequal scattering could change even its sign. In r²SCAN its ρλ differs 3.2-fold between directions, so a polycrystal's Hall coefficient can lie far from this mean. In LAK, HSE06 and r²SCAN with spin–orbit coupling the Hall tensor's terms change sharply with energy, which our row of energies may not resolve, so at 295 K it may be 10% off or more.", "r²SCAN": 0.022, "PBEsol": 1.64, "LAK": -0.895, "HSE06": -1.98, "r²SCAN with spin–orbit coupling": 0.097}, {"member": "Zr5Pb3Si (P6_3/mcm)", "note": "In HSE06 the program warned of a possible lower state, with a gap or unpaired spins, though true metals can get that warning too. None was searched for. The mean Hall coefficient's sign depends on the scattering: r²SCAN's for equal paths is the opposite of that for equal times, and so may be wrong. In r²SCAN its bands' parts of the mean Hall coefficient for equal paths nearly cancel, so unequal scattering could change even its sign. In r²SCAN and LAK the Hall tensor's terms change sharply with energy, which our row of energies may not resolve, so at 295 K it may be 10% off or more.", "r²SCAN": 1.72, "PBEsol": 2.17, "LAK": 1.66, "HSE06": 0.474, "r²SCAN with spin–orbit coupling": 1.65}, {"member": "Zr5AgPb3 (P6_3/mcm)", "note": "In HSE06 the program warned of a possible lower state, with a gap or unpaired spins, though true metals can get that warning too. None was searched for. The mean Hall coefficient's sign depends on the scattering: r²SCAN's for equal paths is the opposite of that for equal times, and so may be wrong. In r²SCAN its bands' parts of the mean Hall coefficient for equal paths nearly cancel, so unequal scattering could change even its sign. In r²SCAN its ρλ differs 3.9-fold between directions, so a polycrystal's Hall coefficient can lie far from this mean. In r²SCAN and PBEsol the Hall tensor's terms change sharply with energy, which our row of energies may not resolve, so at 295 K it may be 10% off or more.", "r²SCAN": 0.476, "PBEsol": 1.82, "LAK": -1.54, "HSE06": 0.145, "r²SCAN with spin–orbit coupling": 0.455}, {"member": "Zr5CdPb3 (P6_3/mcm)", "note": "In HSE06 the program warned of a possible lower state, with a gap or unpaired spins, though true metals can get that warning too. None was searched for. In r²SCAN its ρλ differs 3.9-fold between directions, so a polycrystal's Hall coefficient can lie far from this mean.", "r²SCAN": 2.0, "PBEsol": 2.93, "LAK": 1.67, "HSE06": 1.14, "r²SCAN with spin–orbit coupling": 1.54}, {"member": "Zr5InPb3 (P6_3/mcm)", "note": "In HSE06 the program warned of a possible lower state, with a gap or unpaired spins, though true metals can get that warning too. None was searched for. In r²SCAN its bands' parts of the mean Hall coefficient for equal paths nearly cancel, so unequal scattering could change even its sign. In r²SCAN its ρλ differs 2.6-fold between directions, so a polycrystal's Hall coefficient can lie far from this mean. In r²SCAN the Hall tensor's terms change sharply with energy, which our row of energies may not resolve, so at 295 K it may be 10% off or more.", "r²SCAN": -2.69, "PBEsol": -1.31, "LAK": -3.43, "HSE06": -3.85, "r²SCAN with spin–orbit coupling": -2.53}, {"member": "Zr5Pb3Sn (P6_3/mcm)", "note": "In HSE06 the program warned of a possible lower state, with a gap or unpaired spins, though true metals can get that warning too. None was searched for. In r²SCAN its bands' parts of the mean Hall coefficient for equal paths nearly cancel, so unequal scattering could change even its sign. In r²SCAN its ρλ differs 2.3-fold between directions, so a polycrystal's Hall coefficient can lie far from this mean.", "r²SCAN": 2.03, "PBEsol": 3.09, "LAK": 1.93, "HSE06": 1.29, "r²SCAN with spin–orbit coupling": 2.99}, {"member": "Zr5Pb3Te (P6_3/mcm)", "note": "In r²SCAN its bands' parts of the mean Hall coefficient for equal paths nearly cancel, so unequal scattering could change even its sign.", "r²SCAN": 5.26, "PBEsol": 3.86, "LAK": 6.33, "HSE06": 5.47, "r²SCAN with spin–orbit coupling": 9.03}], "agreement": {"margin": 0.05, "all methods": {"on_each_member's_sign": {"agree": 5, "disagree": 2}, "on_each_pair's_order": {"agree": 18, "disagree": 2, "too_close_to_tell": 1}}, "PBEsol against r²SCAN": {"on_each_member's_sign": {"agree": 6, "disagree": 0, "too_close_to_tell": 1}, "on_each_pair's_order": {"agree": 20, "disagree": 0, "too_close_to_tell": 1}, "mean_difference": 0.769, "mean_absolute_difference_as_percent_of_the_mean_size": 57.6, "mean_absolute_difference_in_changes_between_members_as_percent_of_their_mean_size": 38.5}, "LAK against r²SCAN": {"on_each_member's_sign": {"agree": 5, "disagree": 1, "too_close_to_tell": 1}, "on_each_pair's_order": {"agree": 18, "disagree": 1, "too_close_to_tell": 2}, "mean_difference": -0.442, "mean_absolute_difference_as_percent_of_the_mean_size": 36.9, "mean_absolute_difference_in_changes_between_members_as_percent_of_their_mean_size": 39.5}, "HSE06 against r²SCAN": {"on_each_member's_sign": {"agree": 6, "disagree": 0, "too_close_to_tell": 1}, "on_each_pair's_order": {"agree": 20, "disagree": 0, "too_close_to_tell": 1}, "mean_difference": -0.876, "mean_absolute_difference_as_percent_of_the_mean_size": 46.1, "mean_absolute_difference_in_changes_between_members_as_percent_of_their_mean_size": 30.2}, "r²SCAN with spin–orbit coupling against r²SCAN": {"on_each_member's_sign": {"agree": 6, "disagree": 0, "too_close_to_tell": 1}, "on_each_pair's_order": {"agree": 19, "disagree": 1, "too_close_to_tell": 1}, "mean_difference": 0.631, "mean_absolute_difference_as_percent_of_the_mean_size": 38.9, "mean_absolute_difference_in_changes_between_members_as_percent_of_their_mean_size": 50.8}}}, {"quantity": "the mean weak-field Hall coefficient at 295 K, for equal relaxation times, in 1e-10 m³/C", "methods_and_checks": ["Plane-wave PAW DFT, on perfect crystals at zero pressure, some of which may really be disordered, or stable only at another pressure or temperature. The main method is r²SCAN. Every method takes the main one's 0 K lattice. The transport is semiclassical, and the scattering isn't calculated: all states are assumed to have equal times. The mean is a third of the Hall tensor's trace, and is negative for electrons. Our Hall coefficients missed their lab check, which was fixed beforehand for equal paths. In 15 nonmagnetic compounds at room temperature, two of them silicides and none an aluminide, the main method's differed from the measured ones by a median 59%, with one sign wrong, and 5 of 14 elements' signs were wrong too. For equal times the compounds' differed by 57%, with no sign wrong. With the phonons' own scattering they differed by 39%, with no sign wrong, in the 14 that gave a value. Most of the measurements are of films or were read off figures, and three doubtful ones were left out. Other studies of three of our worst misses, which we looked for only afterwards, differ from those used by up to tenfold and lie nearer to ours, so these figures may overstate our errors up to twofold."], "members": [{"member": "Zr5AlPb3 (P6_3/mcm)", "note": "In HSE06 the program warned of a possible lower state, with a gap or unpaired spins, though true metals can get that warning too. None was searched for. In r²SCAN its bands' parts of the mean Hall coefficient for equal paths nearly cancel, so unequal scattering could change even its sign. In r²SCAN its ρλ differs 3.2-fold between directions, so a polycrystal's Hall coefficient can lie far from this mean. In LAK, HSE06 and r²SCAN with spin–orbit coupling the Hall tensor's terms change sharply with energy, which our row of energies may not resolve, so at 295 K it may be 10% off or more.", "r²SCAN": 0.688, "PBEsol": 1.96, "LAK": -0.028, "HSE06": -0.751, "r²SCAN with spin–orbit coupling": 1.49}, {"member": "Zr5Pb3Si (P6_3/mcm)", "note": "In HSE06 the program warned of a possible lower state, with a gap or unpaired spins, though true metals can get that warning too. None was searched for. The mean Hall coefficient's sign depends on the scattering: r²SCAN's for equal paths is the opposite of that for equal times, and so may be wrong. In r²SCAN its bands' parts of the mean Hall coefficient for equal paths nearly cancel, so unequal scattering could change even its sign. In r²SCAN and LAK the Hall tensor's terms change sharply with energy, which our row of energies may not resolve, so at 295 K it may be 10% off or more.", "r²SCAN": -0.603, "PBEsol": -0.015, "LAK": -0.708, "HSE06": -1.78, "r²SCAN with spin–orbit coupling": 0.488}, {"member": "Zr5AgPb3 (P6_3/mcm)", "note": "In HSE06 the program warned of a possible lower state, with a gap or unpaired spins, though true metals can get that warning too. None was searched for. The mean Hall coefficient's sign depends on the scattering: r²SCAN's for equal paths is the opposite of that for equal times, and so may be wrong. In r²SCAN its bands' parts of the mean Hall coefficient for equal paths nearly cancel, so unequal scattering could change even its sign. In r²SCAN its ρλ differs 3.9-fold between directions, so a polycrystal's Hall coefficient can lie far from this mean. In r²SCAN and PBEsol the Hall tensor's terms change sharply with energy, which our row of energies may not resolve, so at 295 K it may be 10% off or more.", "r²SCAN": -1.34, "PBEsol": 0.286, "LAK": -3.31, "HSE06": -0.613, "r²SCAN with spin–orbit coupling": -1.27}, {"member": "Zr5CdPb3 (P6_3/mcm)", "note": "In HSE06 the program warned of a possible lower state, with a gap or unpaired spins, though true metals can get that warning too. None was searched for. In r²SCAN its ρλ differs 3.9-fold between directions, so a polycrystal's Hall coefficient can lie far from this mean.", "r²SCAN": 0.863, "PBEsol": 2.4, "LAK": -0.049, "HSE06": -0.027, "r²SCAN with spin–orbit coupling": 0.239}, {"member": "Zr5InPb3 (P6_3/mcm)", "note": "In HSE06 the program warned of a possible lower state, with a gap or unpaired spins, though true metals can get that warning too. None was searched for. In r²SCAN its bands' parts of the mean Hall coefficient for equal paths nearly cancel, so unequal scattering could change even its sign. In r²SCAN its ρλ differs 2.6-fold between directions, so a polycrystal's Hall coefficient can lie far from this mean. In r²SCAN the Hall tensor's terms change sharply with energy, which our row of energies may not resolve, so at 295 K it may be 10% off or more.", "r²SCAN": -1.68, "PBEsol": 0.801, "LAK": -2.81, "HSE06": -4.09, "r²SCAN with spin–orbit coupling": -1.53}, {"member": "Zr5Pb3Sn (P6_3/mcm)", "note": "In HSE06 the program warned of a possible lower state, with a gap or unpaired spins, though true metals can get that warning too. None was searched for. In r²SCAN its bands' parts of the mean Hall coefficient for equal paths nearly cancel, so unequal scattering could change even its sign. In r²SCAN its ρλ differs 2.3-fold between directions, so a polycrystal's Hall coefficient can lie far from this mean.", "r²SCAN": 0.798, "PBEsol": 1.5, "LAK": 0.769, "HSE06": 0.326, "r²SCAN with spin–orbit coupling": 3.27}, {"member": "Zr5Pb3Te (P6_3/mcm)", "note": "In r²SCAN its bands' parts of the mean Hall coefficient for equal paths nearly cancel, so unequal scattering could change even its sign.", "r²SCAN": 12.6, "PBEsol": 10.4, "LAK": 13.7, "HSE06": 13.3, "r²SCAN with spin–orbit coupling": 19.2}], "agreement": {"margin": 0.05, "all methods": {"on_each_member's_sign": {"agree": 2, "disagree": 4, "too_close_to_tell": 1}, "on_each_pair's_order": {"agree": 13, "disagree": 8}}, "PBEsol against r²SCAN": {"on_each_member's_sign": {"agree": 4, "disagree": 2, "too_close_to_tell": 1}, "on_each_pair's_order": {"agree": 17, "disagree": 4}, "mean_difference": 0.858, "mean_absolute_difference_as_percent_of_the_mean_size": 56.0, "mean_absolute_difference_in_changes_between_members_as_percent_of_their_mean_size": 34.9}, "LAK against r²SCAN": {"on_each_member's_sign": {"agree": 5, "disagree": 0, "too_close_to_tell": 2}, "on_each_pair's_order": {"agree": 18, "disagree": 2, "too_close_to_tell": 1}, "mean_difference": -0.537, "mean_absolute_difference_as_percent_of_the_mean_size": 32.1, "mean_absolute_difference_in_changes_between_members_as_percent_of_their_mean_size": 25.1}, "HSE06 against r²SCAN": {"on_each_member's_sign": {"agree": 5, "disagree": 1, "too_close_to_tell": 1}, "on_each_pair's_order": {"agree": 18, "disagree": 3}, "mean_difference": -0.709, "mean_absolute_difference_as_percent_of_the_mean_size": 42.1, "mean_absolute_difference_in_changes_between_members_as_percent_of_their_mean_size": 29.6}, "r²SCAN with spin–orbit coupling against r²SCAN": {"on_each_member's_sign": {"agree": 6, "disagree": 1}, "on_each_pair's_order": {"agree": 18, "disagree": 3}, "mean_difference": 1.51, "mean_absolute_difference_as_percent_of_the_mean_size": 63.6, "mean_absolute_difference_in_changes_between_members_as_percent_of_their_mean_size": 56.4}}}, {"quantity": "the transverse magnetoresistance at 295 K, in 10 T and for a path of 10 nm, in %", "methods_and_checks": ["Plane-wave PAW DFT, on perfect crystals at zero pressure, some of which may really be disordered, or stable only at another pressure or temperature. The main method is r²SCAN. Every method takes the main one's 0 K lattice. The transport is semiclassical, and the scattering isn't calculated: all states are assumed to have equal paths. It's a mean over three axes at right angles, and has no lab check."], "members": [{"member": "Zr5AlPb3 (P6_3/mcm)", "note": "In HSE06 the program warned of a possible lower state, with a gap or unpaired spins, though true metals can get that warning too. None was searched for.", "r²SCAN": 4.5, "PBEsol": 4.8, "LAK": 4.2, "HSE06": 4.0, "r²SCAN with spin–orbit coupling": 4.0}, {"member": "Zr5Pb3Si (P6_3/mcm)", "note": "In HSE06 the program warned of a possible lower state, with a gap or unpaired spins, though true metals can get that warning too. None was searched for.", "r²SCAN": 4.0, "PBEsol": 4.0, "LAK": 4.1, "HSE06": 4.0, "r²SCAN with spin–orbit coupling": 3.5}, {"member": "Zr5AgPb3 (P6_3/mcm)", "note": "In HSE06 the program warned of a possible lower state, with a gap or unpaired spins, though true metals can get that warning too. None was searched for.", "r²SCAN": 4.7, "PBEsol": 4.5, "LAK": 4.5, "HSE06": 4.7, "r²SCAN with spin–orbit coupling": 4.3}, {"member": "Zr5CdPb3 (P6_3/mcm)", "note": "In HSE06 the program warned of a possible lower state, with a gap or unpaired spins, though true metals can get that warning too. None was searched for.", "r²SCAN": 3.2, "PBEsol": 3.5, "LAK": 2.9, "HSE06": 3.0, "r²SCAN with spin–orbit coupling": 2.7}, {"member": "Zr5InPb3 (P6_3/mcm)", "note": "In HSE06 the program warned of a possible lower state, with a gap or unpaired spins, though true metals can get that warning too. None was searched for.", "r²SCAN": 4.4, "PBEsol": 4.7, "LAK": 4.0, "HSE06": 4.0, "r²SCAN with spin–orbit coupling": 3.8}, {"member": "Zr5Pb3Sn (P6_3/mcm)", "note": "In HSE06 the program warned of a possible lower state, with a gap or unpaired spins, though true metals can get that warning too. None was searched for.", "r²SCAN": 4.7, "PBEsol": 5.2, "LAK": 4.5, "HSE06": 4.4, "r²SCAN with spin–orbit coupling": 4.0}, {"member": "Zr5Pb3Te (P6_3/mcm)", "r²SCAN": 3.6, "PBEsol": 3.2, "LAK": 3.7, "HSE06": 4.1, "r²SCAN with spin–orbit coupling": 3.2}], "agreement": {"margin": 0.01, "all methods": {"on_each_member's_sign": {"agree": 7, "disagree": 0}, "on_each_pair's_order": {"agree": 10, "disagree": 8, "too_close_to_tell": 3}}, "PBEsol against r²SCAN": {"on_each_member's_sign": {"agree": 7, "disagree": 0}, "on_each_pair's_order": {"agree": 17, "disagree": 3, "too_close_to_tell": 1}, "mean_difference": 0.114, "mean_absolute_difference_as_percent_of_the_mean_size": 6.9, "mean_absolute_difference_in_changes_between_members_as_percent_of_their_mean_size": 55.6}, "LAK against r²SCAN": {"on_each_member's_sign": {"agree": 7, "disagree": 0}, "on_each_pair's_order": {"agree": 19, "disagree": 1, "too_close_to_tell": 1}, "mean_difference": -0.171, "mean_absolute_difference_as_percent_of_the_mean_size": 5.5, "mean_absolute_difference_in_changes_between_members_as_percent_of_their_mean_size": 33.3}, "HSE06 against r²SCAN": {"on_each_member's_sign": {"agree": 7, "disagree": 0}, "on_each_pair's_order": {"agree": 14, "disagree": 3, "too_close_to_tell": 4}, "mean_difference": -0.129, "mean_absolute_difference_as_percent_of_the_mean_size": 6.5, "mean_absolute_difference_in_changes_between_members_as_percent_of_their_mean_size": 56.9}, "r²SCAN with spin–orbit coupling against r²SCAN": {"on_each_member's_sign": {"agree": 7, "disagree": 0}, "on_each_pair's_order": {"agree": 19, "disagree": 0, "too_close_to_tell": 2}, "mean_difference": -0.514, "mean_absolute_difference_as_percent_of_the_mean_size": 12.4, "mean_absolute_difference_in_changes_between_members_as_percent_of_their_mean_size": 18.1}}}]}